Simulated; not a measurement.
{"formula": "ScSe", "space_group": "P6_3/mmc", "property": "magnetic ground state among collinear orders", "method": {"name": "r²SCAN", "program": "dft", "known_error": "On metals with no moment on V to Ni or in an f shell in our tests, it told rightly whether a magnet has a net moment or is an antiferromagnet in 4 of 7, gave moments to 7 of 18 that have no magnetic order, and made weak magnets' moments several times too large. Its competing phases and elements may have used any of our builds. Put on one zero, their energies agreed within 0.13 meV per atom in nine of ten, but about one magnetic run in fifty ended in another state."}, "notes": ["The moments are spins alone, and a site's is that within a sphere whose radius is about 0.4 of its atom's shortest bond."], "caution": "Some of these results are doubtful; see the notes after them.", "values": {"magnetic_order": "antiferromagnetic", "kind_of_order_is_decided_in_this_method": true, "net_moment_μB_per_formula_unit": 0.0, "site_moments_μB": {"Sc": [0.33, -0.33]}, "list_of_orders": [{"order": "the ground state's order (spins opposed in all of the Sc–Sc pairs at 4.03 Å and all at 5.49 Å)", "energy_meV_per_magnetic_atom": -18.0}, {"order": "no moments", "energy_meV_per_magnetic_atom": 0}]}, "structure": {"cell": {"a": 3.718, "c": 6.914}, "sites": [["Sc", "2c", "1/3", "2/3", 0.25], ["Se", "2a", 0, 0, 0]], "relaxed_in": "r²SCAN", "starting_structure": "a calculated one from the Alexandria database"}, "ground_state": {"method": "r²SCAN", "program": "dft", "energy_above_hull_meV_per_atom": 103}, "notes_on_the_results": {"notes": ["By their coarse meshes of k-points, the list's energies can be several meV off.", "The crystal lies 103 meV per atom above another structure of this formula, one built by analogy with a form of ScTe, in space group P6_3/mmc too but with its atoms arranged differently.", "Another structure of this formula, a measured one (COD 1537916) in space group Fm-3m, lies 70 meV per atom below the crystal.", "Spins are parallel out to 3.72 Å, and opposed in all of the Sc–Sc pairs at 4.07 Å and in all at 5.51 Å. The spins form alternating (001) layers, 3.5 Å apart. The pairs that Se bridges at over 140° are Sc–Se–Sc at 5.51 Å (180°), all opposed. Only some starts reach its moments, and DFT often gives such a metal moments that the real one lacks, so this one's may not be real.", "This is the lowest state found from eight collinear starts. The list's distances and energies, per Sc, are from rougher runs with fewer k-points, on the structure relaxed from parallel spins. With the two compared states relaxed and with the full k-points, this state lies 17.1 meV per Sc below the state without moments."]}}